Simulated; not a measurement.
{"formula": "BiGeTe3", "space_group": "P-31m", "property": "point defect", "of": {"defect": "Sb on Te's site"}, "method": {"name": "r²SCAN+rVV10 supercell at one k-point, searched from several starting structures in PBEsol, corrected for its size, and set against HSE06's band edges", "program": "VASP 6.6.1, with our DFT code for the band edges and the permittivity, and pydefect 0.10.1 for the correction", "known_error": "Twenty-four acceptors' levels were 0.26 eV from measured ones on average, and mostly too deep; formation energies were 0.5 eV off for Schottky and Frenkel pairs, nearly all in halides, and a like calculation of neutral oxygen vacancies was 0.8 eV off."}, "notes": ["Charges from +1 to −1 were calculated, in a supercell of 50 atoms whose images lie 10.3 Å apart. There, at one mean-value k-point, away from Γ, VASP relaxed nine defect structures with PBEsol, and then, with r²SCAN+rVV10, the best at each charge that the defect held. A relaxation stops, often at its first step in the second functional, once it is predicted to gain under 4 meV more in the first or 8 meV in the second, and that gain is counted. One that runs out of steps may have up to 50 meV left. The size correction (after Kumagai and Oba) uses a static permittivity of 11 to 36 by axis, from our DFT code's perturbation theory with r²SCAN. That functional gives this crystal a direct gap of only 0.54 eV, so the permittivity is a rough one, from a coarse k-mesh that avoids the points of high symmetry.", "The remaining notes are on the crystal's structure and ground state.", "Without spin–orbit coupling, the gap in r²SCAN+rVV10 of a compound of Pb, Bi or Po can be far wider than the real one, as it is in PbTe and Bi₂Te₃.", "With spin–orbit coupling a gap in r²SCAN+rVV10 is usually too narrow, so it needn't be nearer the real one than the gap without."], "caution": "Some of these results are doubtful; see the notes after them.", "values": {"host_band_gap_eV": 0.75, "stable_charges": [1, 0, -1], "transition_levels": [{"charges": "+1/0", "above_valence_band_eV": 0.01, "below_conduction_band_eV": 0.74}, {"charges": "0/-1", "above_valence_band_eV": 0.01, "below_conduction_band_eV": 0.74, "kind": "shallow acceptor"}], "formation_energy_with_fermi_level_at_valence_band_top_eV": {"+1": 0.89, "0": 0.89, "-1": 0.91}, "formation_energy_with_fermi_level_in_mid_gap_eV": 0.53, "growth_for_these_energies": {"favours_the_defect": "most", "chemical_potentials_from_elements_at_0_K_eV": {"Sb": -0.06, "Te": -0.18}, "in_equilibrium_with": ["elemental Ge", "solid Bi₂Te₃ from the Materials Project", "solid BiSb₃Te₆ from the Materials Project"]}}, "structure": {"cell": {"a": 7.359, "c": 7.258}, "sites": [["Bi", "2c", "1/3", "2/3", 0], ["Ge", "2e", 0, 0, 0.1661], ["Te", "6k", 0.3349, 0, 0.277]], "relaxed_in": "r²SCAN+rVV10", "starting_structure": "a calculated one, made by putting other elements into a structure from the Materials Project or the Crystallography Open Database and relaxing it with the learned potential PET-OMat"}, "ground_state": {"method": "r²SCAN+rVV10", "program": "our DFT code", "energy_above_hull_meV_per_atom": 0, "magnetic_order": "none"}, "notes_on_the_results": {"notes": ["Aligned by the mean electrostatic potential, HSE06's valence-band top lies 0.13 eV below r²SCAN+rVV10's, and its conduction-band bottom 0.13 eV above r²SCAN+rVV10's, whose gap is 0.49 eV with the supercell's settings. Spin–orbit coupling is left out, and may narrow that gap by up to about 1 eV. Unless it is said below, a deep level stays put while those edges move, so its depth changes by that edge's shift.", "The level (0/−1) is shallow: no deeper state of its hole was found by a search that began in PBEsol, and a hydrogen-like model with a calculated band mass of 0.45 free-electron masses binds it by roughly 0.011 eV.", "At a charge of −1, it has 1 Ge at 2.62 Å and 2 Bi at 3.03 to 3.05 Å, where Te had 1 Ge at 2.59 Å and 2 Bi at 3.17 Å. At a charge of +1, it has 1 Ge at 2.68 Å, 1 Te at 2.94 Å and 1 Bi at 3.21 Å, where Te had 1 Ge at 2.59 Å and 1 Bi at 3.17 Å, and lies 0.6 Å off the site.", "The level (+1/0) lies so near the valence-band top that the charge +1 may not be stable. Only the nearest neighbours are listed, so longer bonds may be left out."]}, "run_times": {"this_property": ["Our DFT code, r²SCAN single point, 2 runs (10 atoms): 6 s (36 k-points) and 9 s (5×5×5 k-mesh) on 4 vCPUs (AMD EPYC).", "Our DFT code, r²SCAN single point with band energies (10 atoms, 81 k-points, bands at 66 k-points): 9 s on 16 vCPUs (AMD EPYC).", "Our DFT code, r²SCAN single point with band energies, 2 runs (10 atoms, 81 k-points): 10 s (bands at 22 k-points) and 10 s (bands at 21 k-points) on 4 vCPUs (AMD EPYC).", "Our DFT code, HSE06 single point with band energies (10 atoms, 4×4×4 k-mesh, bands at 1 k-point): 49 s on 16 vCPUs (AMD EPYC).", "Our DFT code, r²SCAN single point with band energies (10 atoms, 4×4×4 k-mesh, bands at 4 k-points): 7 s on 4 vCPUs (Intel Xeon Platinum 8488C).", "Our DFT code, r²SCAN DFPT permittivity and Born charges with their ground state (10 atoms, 3×3×3 k-mesh): 6.8 min on 4 vCPUs (Intel Xeon 6975P-C).", "Our DFT code, r²SCAN DFPT Γ-point phonons with their ground state (10 atoms, 3×3×3 k-mesh): 20 min on 4 vCPUs (AMD EPYC 9R45).", "pydefect, finite-size charge corrections, 8 runs: 2 s each on 4 vCPUs (AMD EPYC), summing to 16 s.", "Its runs, timed or not, include those on the perfect crystal, and any on an element, but not those behind its hull of competing phases."]}}